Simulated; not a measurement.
{"reaction": "SnH3(OiPr) → SnH4 + Me2CO", "what": "β-Hydride elimination from OiPr in trihydrido(isopropoxo)tin, in the gas", "ligands": {"OiPr": "isopropoxo"}, "about": "Each species is calculated as one uncharged molecule in vacuum, in its lowest form found, whatever its form in a real solid, liquid or vapour. Molecules are chosen to fill series, and some have never been made.", "series": ["β-Hydride elimination from OiPr in MH3(OiPr), in the gas", "β-Hydride elimination from X in SnH3X, in the gas", "β-Hydride elimination from OiPr in Sn(OiPr)Z3, in the gas"], "method": {"program": "The DFT code, in Gaussian basis sets, with all electrons and scalar relativity (X2C).", "structures": "Shapes, conformers and spins were searched with the learned potential OrbMol-v2. The lowest few of each spin were then relaxed in PBE0-D3(BJ), which also gave the harmonic vibrations. That used x2c-TZVPPall on C and H, and the energies' basis on other atoms.", "energies": "Single points on those structures, each with a search for lower electronic states, in x2c-TZVPPall (quadruple zeta from K on) with added diffuse functions, and with no counterpoise correction. Open shells are unrestricted, and so is a singlet where that lowers it. Each species has the spin that is lowest in ωB97M-V, which is the main method. ωB97M(2) is a double hybrid.", "CCSD(T)": "On restricted Hartree–Fock orbitals, in x2c-TZVPPall, plus MP2's change on going to x2c-QZVPPall with added diffuse functions. Hf to Hg instead have cc-pwCVTZ-PP and cc-pwCVQZ-PP, with core potentials. The valence is correlated, with any shells just under it, and the rest is frozen. It isn't extrapolated to a complete basis.", "thermal_terms": "An ideal gas at 1 bar, of rigid rotors with PBE0-D3(BJ)'s unscaled harmonic vibrations. The entropy of modes under about 100 cm⁻¹ is damped by Grimme's formula. Only one conformer counts, so entropies and free energies of floppy molecules are rough. All the methods share these terms, and the spin–orbit shift.", "charges_and_bond_orders": "Intrinsic charges and spin populations come from the DFT code's own form of intrinsic atomic orbitals, and bond orders are Wiberg–Mayer indices in similar orbitals.", "spin_orbit_coupling": "Its shift is that of self-consistent two-component PBE0, in a triple-zeta basis with spin–orbit core potentials on heavy atoms. A light degenerate radical has its first-order lowering instead, and a free F, Cl or Br atom has its hydride's shift plus that lowering (an atom's from the DFT code's built-in PBE atom)."}, "check_against_measurements": "This kind of step is unchecked, as the check had no such case. On 16 measured enthalpies of reductive elimination (of H2, CH4, SiH4 or a halogen, mostly from groups 13 and 14), ωB97M-V is off by a mean of 11 kJ/mol (3.7%), and passes the marks that were set beforehand.", "check_of_the_search": "Of 139 random reactions that were searched again, with 2.5 times the effort and other random starts, 0 of 263 species and 2 of 32 saddles came out over 4 kJ/mol lower. The largest fall in a barrier was 41 kJ/mol (13%). The reaction enthalpies moved by a mean of 0.1 kJ/mol (0.04%). That leaves out 1 whose repeat hadn't ended.", "products_less_reactants": {"enthalpy_at_298_K_kJ_per_mol": {"ωB97M-V": 59.2, "PBE0-D3(BJ)": 61.5, "r²SCAN-D4": 60.9, "ωB97M(2)": 62.6, "CCSD(T)": 64.6}, "agreement": "The 5 values agree on its sign. They span 5 kJ/mol, or 9% of ωB97M-V's.", "its_parts_kJ_per_mol": {"ωB97M-V electronic energy": 77.4, "spin–orbit shift": -0.2, "PBE0-D3(BJ) zero-point energy": -21.8, "heating to 298 K": 3.7}, "PBE0-D3(BJ)_entropy_at_298_K_J_per_mol_K": 145, "ωB97M-V_Gibbs_energy_at_1_bar_kJ_per_mol": {"298 K": 16, "500 K": -14, "700 K": -43}, "D3(BJ)_dispersion's_part_of_PBE0's_value_kJ_per_mol": 9.6}, "barrier": {"path": "One step, in the reactant's spin, in which a hydrogen moves from the ligand's β carbon to the centre, through a four-membered ring. No other mechanism was searched, and one may be faster.", "search": "It's the lowest found in 16 tries with the learned potential OrbMol-v2, refined in PBE0-D3(BJ). It was followed downhill to both sides in PBE0-D3(BJ) too.", "check_against_measurements": "This reaction counts as unchecked, as the check had too few cases like it. A check on 9 measured activation energies (of β-hydride elimination from alkyls of B, Al and Ga, and of the decay of SiH4, Si2H6 and GeH4) missed its marks, as only 5 gave a saddle in PBE0. With ωB97M-V added for such saddles, 9 of the same cases give one, and ωB97M-V is off by a mean of 10 kJ/mol (6.3%), and most on Si2H6, whose saddle lies under its products. Its changes between like molecules are 83% off, and too few are clear for a verdict.", "from_the_separate_reactants_to_the_saddle_without_tunnelling": {"enthalpy_at_298_K_kJ_per_mol": {"ωB97M-V": 204.3, "PBE0-D3(BJ)": 194.8, "r²SCAN-D4": 187.9, "ωB97M(2)": 209.3, "CCSD(T)": 209.4}, "agreement": "The 5 values agree on its sign. They span 22 kJ/mol, or 11% of ωB97M-V's.", "its_parts_kJ_per_mol": {"ωB97M-V electronic energy": 220.8, "spin–orbit shift": 0.0, "PBE0-D3(BJ) zero-point energy": -15.8, "heating to 298 K": -0.8}, "PBE0-D3(BJ)_entropy_at_298_K_J_per_mol_K": -12, "ωB97M-V_Gibbs_energy_at_1_bar_kJ_per_mol": {"298 K": 208, "500 K": 210, "700 K": 211}, "D3(BJ)_dispersion's_part_of_PBE0's_value_kJ_per_mol": -1.3}, "saddle_in_PBE0-D3(BJ)": {"imaginary_wavenumber_cm⁻¹": 793, "breaking": [{"bond": "C–H", "length_Å": 1.435, "order": 0.42}, {"bond": "Sn–O", "length_Å": 2.315, "order": 0.19}], "forming": [{"bond": "Sn–H", "length_Å": 1.888, "order": 0.38}], "moving_hydrogen's_intrinsic_charge_e": -0.1, "centre's_intrinsic_charge_e": 0.91, "atoms_Å": "Sn 0.000 0.000 0.000; H -1.618 -0.641 0.205; H 1.078 -1.236 0.440; H 0.025 0.795 -1.500; C 0.367 3.289 1.288; C 0.928 1.898 1.488; C 1.268 1.564 2.925; O 1.720 1.441 0.570; H -0.440 3.525 1.983; H 1.194 3.985 1.460; H 0.028 3.421 0.261; H -0.320 1.191 1.429; H 2.143 2.168 3.184; H 1.546 0.516 3.019; H 0.460 1.803 3.617"}}, "rates": {"method": "Transition-state theory for this one path, with no tunnelling or recrossing. It's capped where the step or its reverse would outrun the collisions of hard spheres 5 Å across. It's the forward rate alone, in the high-pressure limit, so a small molecule at a reactor's pressure can be far slower, and a surface far faster. The rates aren't checked against measurements, and an error of 10 kJ/mol changes one 8-fold at 300 °C. The methods share their entropies, whose error can be tenfold too, and isn't in the spread.", "200 °C": {"log10_of_the_rate_per_s": {"ωB97M-V": -10.1, "PBE0-D3(BJ)": -9.1, "r²SCAN-D4": -8.3, "ωB97M(2)": -10.7, "CCSD(T)": -10.7}, "spread_across_methods_in_powers_of_ten": 2.4, "in_ωB97M-V": {"set_by": "the saddle", "ΔH_kJ_per_mol": 204, "log10_of_the_prefactor_of_exp(−ΔH/RT)_per_s": 12.4}}, "300 °C": {"log10_of_the_rate_per_s": {"ωB97M-V": -6.1, "PBE0-D3(BJ)": -5.2, "r²SCAN-D4": -4.6, "ωB97M(2)": -6.6, "CCSD(T)": -6.6}, "spread_across_methods_in_powers_of_ten": 2.0, "in_ωB97M-V": {"set_by": "the saddle", "ΔH_kJ_per_mol": 204, "log10_of_the_prefactor_of_exp(−ΔH/RT)_per_s": 12.5}}, "400 °C": {"log10_of_the_rate_per_s": {"ωB97M-V": -3.2, "PBE0-D3(BJ)": -2.5, "r²SCAN-D4": -2.0, "ωB97M(2)": -3.6, "CCSD(T)": -3.6}, "spread_across_methods_in_powers_of_ten": 1.7, "in_ωB97M-V": {"set_by": "the saddle", "ΔH_kJ_per_mol": 204, "log10_of_the_prefactor_of_exp(−ΔH/RT)_per_s": 12.6}}}, "species": [{"species": "SnH3(OiPr)", "name": "trihydrido(isopropoxo)tin", "formula": "C3H10OSn", "spin": "singlet", "starts_relaxed": {"by the learned potential": 24, "by DFT, until clearly higher": 3}, "in_PBE0-D3(BJ)": {"bonds_to_the_centre": [{"ligand": "H", "count": 2, "distances_Å": {"Sn–H": 1.712}, "bond_order": 0.92, "relaxed_force_constant_N_per_m": 217, "ligand's_intrinsic_charge_e": -0.16}, {"ligand": "H", "count": 1, "distances_Å": {"Sn–H": 1.701}, "bond_order": 0.94, "relaxed_force_constant_N_per_m": 226, "ligand's_intrinsic_charge_e": -0.13}, {"ligand": "OiPr", "count": 1, "distances_Å": {"Sn–O": 1.97}, "bond_order": 0.73, "relaxed_force_constant_N_per_m": 313, "ligand's_intrinsic_charge_e": -0.49}], "angles_degrees": {"H–Sn–H": [111, 112, 114], "H–Sn–O": [104, 107, 109]}, "centre's_charge_e": {"intrinsic": 0.93, "Bader": 1.67}, "dipole_moment_D": 1.26, "highest_filled_level_eV": -7.44, "orbital_gap_eV": 7.0, "zero_point_energy_kJ_per_mol": 309.3, "entropy_at_298_K_J_per_mol_K": 380, "strongest_harmonic_infrared_bands_[cm⁻¹,km/mol]": [[684, 161], [703, 170], [1166, 89], [1933, 252], [1972, 135]], "atoms_Å": "Sn 0.000 0.000 0.000; H 0.626 -1.444 -0.674; H -1.550 0.403 -0.575; H 1.105 1.294 -0.167; C -0.037 -1.472 3.979; C 0.608 -1.161 2.644; C 1.951 -0.473 2.815; O -0.297 -0.356 1.915; H -1.001 -1.959 3.830; H -0.203 -0.547 4.535; H 0.599 -2.128 4.576; H 0.772 -2.112 2.110; H 1.819 0.482 3.327; H 2.635 -1.091 3.400; H 2.428 -0.278 1.850"}}, {"species": "SnH4", "name": "tin tetrahydride", "formula": "H4Sn", "spin": "singlet", "starts_relaxed": {"by the learned potential": 16, "by DFT, until clearly higher": 3}, "in_PBE0-D3(BJ)": {"bonds_to_the_centre": [{"ligand": "H", "count": 4, "distances_Å": {"Sn–H": 1.706}, "bond_order": 0.96, "relaxed_force_constant_N_per_m": 222, "ligand's_intrinsic_charge_e": -0.14}], "angles_degrees": {"H–Sn–H": [109, 110]}, "centre's_charge_e": {"intrinsic": 0.55, "Bader": 1.38}, "dipole_moment_D": 0.0, "highest_filled_level_eV": -9.16, "orbital_gap_eV": 8.84, "zero_point_energy_kJ_per_mol": 68.0, "entropy_at_298_K_J_per_mol_K": 229, "strongest_harmonic_infrared_bands_[cm⁻¹,km/mol]": [[682, 427], [1955, 525]], "atoms_Å": "Sn 0.000 0.000 0.000; H 1.240 -0.938 -0.701; H 0.524 1.616 0.150; H -0.377 -0.620 1.543; H -1.387 -0.060 -0.990"}}, {"species": "Me2CO", "name": "acetone", "formula": "C3H6O", "smiles": "CC(C)=O", "spin": "singlet"}], "run_times": ["search over shapes, conformers and spins, with the learned potential OrbMol-v2, 3 runs (5 to 15 atoms): 14 to 112 s each on 4 vCPUs (AMD EPYC, Intel Xeon).", "PBE0-D3(BJ) relaxations and vibrations, in the DFT code (15 atoms): 250 s on 8 vCPUs (AMD EPYC).", "single points in four functionals, with PBE0's charges and bond orders, in the DFT code, 2 runs (15 atoms): 89 s each on 8 vCPUs (AMD EPYC).", "PBE0-D3(BJ) relaxations and vibrations, in the DFT code, 2 runs (5 to 10 atoms): 15 to 61 s each on 4 vCPUs (AMD EPYC).", "single points in four functionals, with PBE0's charges and bond orders, in the DFT code, 2 runs (5 to 10 atoms): 25 to 29 s each on 4 vCPUs (AMD EPYC).", "PBE0 single points without and with spin–orbit coupling, in the DFT code, 4 runs (5 to 15 atoms): 5 to 14 s each on 4 vCPUs (AMD EPYC).", "CCSD(T) in a triple-zeta basis, and MP2 in a quadruple-zeta one, in the DFT code, 2 runs (15 atoms): 69 to 106 s each on 16 vCPUs (AMD EPYC).", "CCSD(T) in a triple-zeta basis, and MP2 in a quadruple-zeta one, in the DFT code (5 atoms): 11 s on 4 vCPUs (AMD EPYC).", "CCSD(T) in a triple-zeta basis, and MP2 in a quadruple-zeta one, in the DFT code (10 atoms): 11 s on 8 vCPUs (AMD EPYC).", "search for the saddle point, with the learned potential OrbMol-v2 (15 atoms): 222 s on 4 vCPUs (AMD EPYC).", "PBE0-D3(BJ) saddle search and vibrations, in the DFT code (15 atoms): 335 s on 8 vCPUs (AMD EPYC)."]}